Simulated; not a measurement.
{"subject": "Diffusion of one Nb adatom on Si(100)-(2×1), with one H on each dimer atom", "series": ["Adatoms on Si(100)-(2×1), with one H on each dimer atom, in which the adatom changes"], "substrate": "The cell has H₂₄Si₅₆ and one adatom, in 10.87 × 10.87 Å at 90°, and is 25.8 Å high. The slab was cut from the bulk crystal, with 7 atomic layers and an H-capped back. The lowest 2 layers and their H are held. Its lattice constants are r²SCAN+rVV10's. This is the flat monohydride, whereas a wafer that was last cleaned in HF is rougher and richer in H. The clean slab was relaxed in each semilocal method, also from one random shake, which found nothing lower by over 0.02 eV.", "method": {"r²SCAN+rVV10": "Plane-wave PAW in the DFT code, with a cutoff of 510 eV (the middle of a smooth one), 2 × 2 k-points shifted off Γ, Gaussian smearing of 0.01 eV extrapolated to zero, and a dipole correction. Spin is collinear, with a free moment. Each site and saddle is converged to 0.03 eV/Å on DFT's own forces, and each saddle's DFT curvature along its path is negative or nearly zero, unless a doubt says otherwise. Forces had an SCF tolerance of 1e-6 eV an atom, which is looser than the default. Each energy had the default, and the program's search for lower electronic states.", "rev-vdW-DF2": "Converged in the same way in the same cell, with a cutoff of 510 eV. Its points began at r²SCAN+rVV10's, and it had no search of its own for other sites or paths.", "PBEsol": "Converged in the same way in the same cell, with a cutoff of 510 eV. Its points began at r²SCAN+rVV10's, and it had no search of its own for other sites or paths.", "HSE06+D3(BJ)": "Single points on r²SCAN+rVV10's structures, at 510 eV, with the search for lower electronic states. D3 has its published weights, under which its coefficients can jump along a path, so the barriers are HSE06's without it. Only each route's highest saddle was repeated.", "search": "The learned potential PET-MAD-S v1.6.0 and then PET-OMat-S v1.0.0, corrected to this case's 740 r²SCAN+rVV10 points, proposed the structures. From 15 unlike places it found 40 sites and traced 205 paths between sites. Exchange with the surface's atoms isn't covered. Every energy here is DFT's, but which sites a saddle joins, and the stability of each point in other directions, rest on that corrected potential. Two uncorrected potentials also relaxed starts on and between the surface's caps. DFT tried 3 proposals of theirs, which gave a site under the lowest until then. Routes that stop at a minimum beneath the surface weren't sought.", "left_out": "The energies have no zero-point or thermal part, and no spin–orbit coupling. The cell is neutral, and the surface has no defects but those named."}, "known_errors": ["Against 87 measured barriers on flat faces, mostly of metals, r²SCAN+rVV10's median error is 26% (0.08 eV), more often too high than too low, which misses our mark of 20%. Between cases that share an adatom or a substrate and differ by over 0.1 eV, it has the right order in 169 of 186 pairs, with a mean error of 47% of the mean difference. The measurements have errors too, and those of different laboratories sometimes differ severalfold. Only 9 of them aren't on metals (Ge(001), Si(001), TiO2(110), graphene), and there the median error is 31% (0.09 eV), or 26% in PBEsol.", "Against 26 measured adsorption energies of metal atoms, nearly all on metals, r²SCAN+rVV10's median error is 26% (0.53 eV; always guessing the measured median gives 15%), and it binds too strongly in 21. That misses our mark of 10%.", "A harder search from other starts, begun on another potential, was made for 19 random cases of this sort (4 slower ones, on the less symmetric faces above all, had not ended, and may do worse). It changed 1 of 18 barriers by over 0.03 eV (+0.12 eV), and 3 more had a value in only one of the searches. Rearranged structures are only met by chance, and it met one over 0.1 eV below the usual search's lowest in 4 of those cases. In one its lowest site was 0.1 eV (3%) lower.", "Thicker or wider slabs of this sort weren't tried with an adatom."], "meanings": "An adsorption energy is from the clean slab and the free atom, and is negative where the atom binds. A barrier for hopping is the highest saddle on the lowest route that was found from the adatom's lowest site to a copy of it, less that site's energy. A structure counts as rearranged, and not as a site, if an atom of the slab has left its place, or if the adatom lies over 2 Å below where it would touch the slab from above (by covalent radii). Hydrogen isn't counted in that height, and at a site the hydrogens may have turned, and one may have left its atom, by up to 4.2 Å.", "doubts": ["Some of these results are doubtful; see the notes after them."], "energies_eV": {"barrier for hopping, in the easiest direction": {"r²SCAN+rVV10": 0.813, "rev-vdW-DF2": 0.786, "HSE06": 0.932}, "adsorption energy": {"r²SCAN+rVV10": -3.397, "rev-vdW-DF2": -3.789, "PBEsol": -4.608, "HSE06+D3(BJ)": -3.535}}, "not_found": ["PBEsol lacks a value where it didn't converge on such a point near the leading method's.", "PBEsol lacks a value where a point relaxed away to another place.", "The barrier for hopping in any other direction isn't given in r²SCAN+rVV10, as an earlier round of the search had converged a lower route, and which is right wasn't settled.", "The barrier for hopping in any other direction isn't given in rev-vdW-DF2, as an earlier round of the search had converged a lower route, and which is right wasn't settled.", "The barrier for hopping in any other direction isn't given in HSE06, as an earlier round of the search had converged a lower route, and which is right wasn't settled."], "agreement_between_methods": ["The barrier for hopping spans 0.146 eV among these 3 methods, or 17% of their mean size.", "The adsorption energy spans 1.211 eV among these 4 methods, or 32% of their mean size.", "They agree on the sign of each energy that more than one of them gives."], "routes_in_r²SCAN+rVV10": {"barrier for hopping, in the easiest direction": "The route runs across the dimer rows. On the corrected potential the route has 14 moves, of 1.8, 2.9, 0.5, 0.4, 0.1, 0.2, 0.1, 0.2, 0.1, 0.4, 0.5, 2.9, 1.8 and 0.1 Å, and advances by (5.4, -5.4) Å. A move of under 0.3 Å is the surface's own rearrangement, such as a dimer's flip. At its highest saddle it is mostly the surface's atoms that move."}, "sites_and_saddles_in_r²SCAN+rVV10": {"lowest site": {"nearest_neighbours_A": "1 H at 1.77, 1 H at 2.23, 1 Si at 2.57, 1 Si at 2.70, 1 Si at 2.71, 1 Si at 2.72, 1 Si at 2.77", "height_over_the_clean_slab's_outermost_atom_A": -1.61, "most_displaced_atom_of_the_slab": "H, by 2.93 Å, with its neighbours 1 Nb at 1.77 Å", "adatom's_Bader_charge_e": 1.05, "adatom's_Hirshfeld_moment_muB": 1.82, "cell's_moment_muB": 3.0, "highest_filled_and_lowest_empty_level_at_the_sampled_k_points_from_the_vacuum_eV": {"r²SCAN+rVV10": [-4.46, -3.83], "HSE06+D3(BJ)": [-4.66, -3.64]}, "atoms_around_the_adatom_A": "Nb 0.00 0.00 0.00; H -1.09 -1.02 0.95; H -0.94 1.50 1.35; Si 2.06 -1.48 0.41; Si -1.58 2.19 0.11; Si 0.33 -2.51 -0.97; Si -1.06 -1.04 -2.28; Si -2.57 0.33 -0.99; Si 3.01 0.21 -0.99; Si 1.64 1.66 -2.30; Si 0.23 3.12 -1.06; Si 0.27 0.32 -3.69"}, "saddle of the hop in the easiest direction": {"energy_over_the_lowest_site_eV": 0.813, "nearest_neighbours_A": "1 H at 2.16, 1 Si at 2.50, 1 Si at 2.53, 1 Si at 2.55, 1 Si at 2.57, 1 Si at 2.64, 1 Si at 2.69, 1 Si at 2.74", "height_over_the_clean_slab's_outermost_atom_A": -1.3, "most_displaced_atom_of_the_slab": "H, by 1.70 Å, with its neighbours 1 Si at 1.51 Å", "adatom's_Hirshfeld_moment_muB": 0.71, "cell's_moment_muB": 1.0, "highest_filled_and_lowest_empty_level_at_the_sampled_k_points_from_the_vacuum_eV": {"r²SCAN+rVV10": [-4.78, -4.2], "HSE06+D3(BJ)": [-5.03, -3.98]}, "adatom's_rough_share_of_the_motion_along_the_path": 0.0, "atoms_around_the_adatom_A": "Nb 0.00 0.00 0.00; H -0.24 -1.86 1.08; Si -1.53 1.32 -1.48; Si 1.50 -1.44 -1.43; Si -0.02 2.55 0.08; Si 2.57 0.09 0.13; Si -2.64 -0.02 0.15; Si 0.03 -2.68 -0.19; Si 0.01 -0.03 -2.74; H -1.12 3.47 0.55; H 3.50 -0.84 0.86; H -3.59 1.01 0.71"}, "saddle of the hop in another direction, whose barrier isn't given": {"nearest_neighbours_A": "1 H at 1.78, 1 Si at 2.40, 1 Si at 2.58, 1 Si at 2.60", "height_over_the_clean_slab's_outermost_atom_A": -0.85, "most_displaced_atom_of_the_slab": "Si, by 1.91 Å, with its neighbours 1 Nb at 2.40 Å", "adatom's_Bader_charge_e": 1.02, "adatom's_Hirshfeld_moment_muB": 0.8, "cell's_moment_muB": 1.0, "highest_filled_and_lowest_empty_level_at_the_sampled_k_points_from_the_vacuum_eV": {"r²SCAN+rVV10": [-5.02, -4.21], "HSE06+D3(BJ)": [-5.24, -3.99]}, "adatom's_rough_share_of_the_motion_along_the_path": 0.3, "atoms_around_the_adatom_A": "Nb 0.00 0.00 0.00; H -0.48 0.53 1.63; Si -1.15 1.94 -0.82; Si -1.72 -0.28 -1.91; Si 2.27 -1.18 -0.48; Si 1.14 2.14 -1.60; Si -2.53 -2.06 -0.55; Si 1.04 -2.81 -1.71; H -2.94 -1.65 0.83; H 2.87 -1.89 0.71; Si -0.29 -1.58 -3.23; Si -0.79 -3.74 -0.53; Si 2.41 1.05 -3.24"}, "other site 1": {"energy_over_the_lowest_site_eV": 0.423, "nearest_neighbours_A": "1 H at 1.77, 1 H at 2.23, 1 Si at 2.33, 1 Si at 2.63, 1 Si at 2.64, 1 Si at 2.76", "height_over_the_clean_slab's_outermost_atom_A": -0.32, "most_displaced_atom_of_the_slab": "H, by 2.10 Å, with its neighbours 1 Nb at 1.77 Å", "adatom's_Bader_charge_e": 1.09, "adatom's_Hirshfeld_moment_muB": 0.77, "cell's_moment_muB": 1.0, "highest_filled_and_lowest_empty_level_at_the_sampled_k_points_from_the_vacuum_eV": {"r²SCAN+rVV10": [-4.8, -4.03]}, "atoms_around_the_adatom_A": "Nb 0.00 0.00 0.00; H -0.53 0.48 1.62; H 0.58 2.13 0.28; Si -2.11 -0.29 -0.93; Si 0.37 -2.48 -0.80; Si 1.06 2.10 -1.20; Si -0.78 1.18 -2.37; H 3.03 0.09 0.28; Si 2.78 0.41 -1.18; Si 1.82 -1.39 -2.34; H 1.35 -3.38 -0.08; Si 0.54 -0.08 -3.81"}}, "clean_surface": {"band_edges_on_a_Γ_centred_2x2_mesh_from_the_vacuum_eV": {"r²SCAN+rVV10": [-5.19, -3.77], "HSE06+D3(BJ)": [-5.43, -3.59]}, "the_same_at_the_k_points_of_the_adatom's_runs,_which_can_miss_the_edges": {"r²SCAN+rVV10": [-5.24, -3.56], "HSE06+D3(BJ)": [-5.49, -3.37]}}, "free_atom": {"moment_muB": {"r²SCAN+rVV10": 5.0, "rev-vdW-DF2": 5.0, "PBEsol": 5.0, "HSE06+D3(BJ)": 5.0}, "has_fractional_occupations_in": ["rev-vdW-DF2", "PBEsol"]}, "notes_on_the_results": {"doubts": ["The search in r²SCAN+rVV10 ended with a site or path that DFT hadn't converged and that might change a barrier.", "The search in r²SCAN+rVV10 stopped at its limit of paths or time, with rival routes untraced, so a barrier may be too high, and the direction that is called the easiest is only the easiest that was found.", "A start on or between the caps led to a structure in which the atom has sunk or reacted with the surface, 0.51 eV under the lowest site in r²SCAN+rVV10. So any barriers are those of a metastable adatom.", "In r²SCAN+rVV10 the routes are those of an earlier round of the search. The last round's corrected potential lost one of them, or put its site or top at a point that DFT hadn't converged, within 0.1 eV.", "In r²SCAN+rVV10 a path between sites that is lower than the hop leads down into a rearranged structure, on the corrected potential. It wasn't counted as a hop, so the atom may well sink or react before it hops, and no rates are given.", "At the lowest site one Si–H bond has gone from 1.49 to 3.23 Å, with that H 1.77 Å from the adatom. So the adsorption energy includes a partial or whole reaction with the surface, and a hop may break and remake such bonds. Routes on which the atom carries that H away weren't counted, and may be far easier.", "For the saddle of the hop in another direction, the program warned in HSE06+D3(BJ) that D3's coefficients switch near this geometry, which affects the adsorption energy.", "In r²SCAN+rVV10 and HSE06+D3(BJ) the spin differs between a site and its saddle. The barrier assumes that it changes freely, and a crossing of the two states elsewhere on the path could lie higher.", "In r²SCAN+rVV10, rev-vdW-DF2 and HSE06+D3(BJ) the spin differs between a site and its saddle. The barrier assumes that it changes freely, and a crossing of the two states elsewhere on the path could lie higher.", "The methods give the adatom unlike spins at its lowest site, with 1.8 μB in r²SCAN+rVV10, 1.6 μB in rev-vdW-DF2, 0.5 μB in PBEsol and 1.9 μB in HSE06+D3(BJ)."]}, "run_times": ["r²SCAN+rVV10 relaxation of a clean slab (80 atoms): 49 s on 16 vCPUs (AMD EPYC).", "search for sites and paths on the learned potential PET-MAD-S v1.6.0 (81 atoms): 3,759 s on 8 vCPUs (AMD EPYC).", "r²SCAN+rVV10 single points that steer the search in the DFT code, 55 runs (81 atoms): 56 to 645 s each on 16 vCPUs (AMD EPYC, Intel Xeon, Intel Xeon 6975P-C).", "search for sites and paths on the learned potential PET-OMat-S v1.0.0, corrected to the DFT points so far, 18 runs (81 atoms): 2,128 to 12,885 s each on 16 vCPUs (AMD EPYC, Intel Xeon).", "r²SCAN+rVV10 points that settle a minimum, and its search for lower states, in the DFT code, 6 runs (81 atoms): 179 to 830 s each on 16 vCPUs (AMD EPYC, Intel Xeon).", "r²SCAN+rVV10 points that settle a saddle, and its search for lower states, in the DFT code, 14 runs (81 atoms): 129 to 885 s each on 16 vCPUs (AMD EPYC, Intel Xeon).", "search for sites between the caps, on the learned potential PET-MAD-S v1.6.0 (81 atoms): 143 s on 16 vCPUs (AMD EPYC).", "search for sites between the caps, on the learned potential PET-OMat-S v1.0.0 (81 atoms): 116 s on 16 vCPUs (AMD EPYC).", "r²SCAN+rVV10 single points that steer the search in the DFT code, 147 runs (81 atoms): 11 to 42 s each on one H100.", "r²SCAN+rVV10 points that settle a saddle, and its search for lower states, in the DFT code, 37 runs (81 atoms): 27 to 75 s each on one H100.", "r²SCAN+rVV10 points that settle a minimum, and its search for lower states, in the DFT code, 5 runs (81 atoms): 28 to 45 s each on one H100.", "r²SCAN+rVV10 single point of a clean slab, with the search for lower states, in the DFT code (80 atoms): 44 s on 16 vCPUs (AMD EPYC).", "r²SCAN+rVV10 states of a free atom in the DFT code (1 atoms): 89 s on 8 vCPUs (AMD EPYC).", "r²SCAN+rVV10 single point of a clean slab, for its band edges, in the DFT code (80 atoms): 6 s on one H200.", "rev-vdW-DF2 relaxation of a clean slab, 2 runs (80 atoms): 25 to 51 s each on 16 vCPUs (AMD EPYC).", "rev-vdW-DF2 single point of a clean slab, with the search for lower states, in the DFT code (80 atoms): 38 s on 16 vCPUs (AMD EPYC).", "rev-vdW-DF2 states of a free atom in the DFT code (1 atoms): 48 s on 8 vCPUs (AMD EPYC).", "rev-vdW-DF2 points that settle a saddle, and its search for lower states, in the DFT code, 5 runs (81 atoms): 29 to 44 s each on one H100.", "rev-vdW-DF2 points that settle a minimum, and its search for lower states, in the DFT code (81 atoms): 28 s on one H100.", "PBEsol relaxation of a clean slab, 2 runs (80 atoms): 16 to 35 s each on 16 vCPUs (AMD EPYC).", "PBEsol single point of a clean slab, with the search for lower states, in the DFT code (80 atoms): 31 s on 16 vCPUs (AMD EPYC).", "PBEsol states of a free atom in the DFT code (1 atoms): 17 s on 8 vCPUs (AMD EPYC).", "PBEsol points that settle a saddle, and its search for lower states, in the DFT code, 5 runs (81 atoms): 28 to 37 s each on one H100.", "PBEsol points that settle a minimum, and its search for lower states, in the DFT code (81 atoms): 34 s on one H100.", "HSE06+D3(BJ) single point of a clean slab, with the search for lower states, in the DFT code (80 atoms): 23 s on one H200.", "HSE06+D3(BJ) states of a free atom in the DFT code (1 atoms): 251 s on 8 vCPUs (AMD EPYC).", "HSE06+D3(BJ) single point of a clean slab, for its band edges, in the DFT code (80 atoms): 9 s on one H200.", "HSE06+D3(BJ) single points, with the search for lower states, in the DFT code (81 atoms): 86 s on one H100."]}